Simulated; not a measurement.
{"formula": "Pt2SnBi2", "space_group": "P2_1/m", "property": "optical response and colour of a metal", "method": {"name": "r²SCAN+rVV10", "program": "dft", "known_error": "In our tests on 21 metals, its reflectance near 633 nm missed the measured one by 4 percentage points in the median, but by 19 to 28 in copper, TiN and AuAl₂, and in an earlier test by 38 in VN."}, "notes": ["The spectrum is that of independent particles, without local fields or spin–orbit coupling. The free electrons' damping isn't calculated, but taken as 0.1 eV. The transitions between bands are smeared by 0.1 eV, and their lifetimes, which would smooth peaks and dips, are left out.", "A reflectance is a flat surface's at normal incidence, and the colour is that of its mirror reflection in daylight. They and ε are means over polarisations. The film is free-standing and has that mean ε, and the sunlight is AM1.5G. The sphere is far smaller than the wavelength, and a value for a range is a mean over photon energy.", "The lowest plasmon is taken as the first energy at which ε₁ rises through zero with an ε₂ under 2, or under 5 if that zero is sharp. The strongest peak of energy loss can lie far higher. Over 8 eV ε₁ often grazes zero, so the plasmon can be many eV wide, and another zero could have counted. Its energy hasn't been tested against measurement."], "structure": {"cell": {"a": 6.827, "b": 4.087, "c": 9.05, "beta": 99.42}, "sites": [["Pt", "2e", 0.1492, 0.25, 0.1883], ["Pt", "2e", 0.2678, 0.25, 0.5074], ["Sn", "2e", 0.9511, 0.25, 0.6448], ["Bi", "2e", 0.5548, 0.25, 0.3134], ["Bi", "2e", 0.7867, 0.25, 1.0079]], "relaxed_in": "r²SCAN+rVV10", "starting_structure": "a calculated one from the Alexandria database"}, "values": {"unscreened_plasma_energy_of_free_electrons_eV": 4.22, "least_unscreened_plasma_energy_over_polarisations_eV": 3.27, "polarisation_of_plasmon_and_onset": "in the direction in which the crystal conducts best", "lowest_plasmon_eV": 15.24, "interband_onset_eV": null, "reflectance_percent": {"450 nm": 52, "550 nm": 60, "633 nm": 62, "650 nm": 62}, "permittivity_at_633_nm": {"ε1": -6.7, "ε2": 24}, "interband_ε2": {"0.5 eV": 77, "0.75 eV": 58, "1 eV": 44, "1.25 eV": 33, "1.5 eV": 28, "2 eV": 23, "3 eV": 13, "5 eV": 7.1}, "plasmonic_quality_−ε1/ε2_at_633_nm": 0.28, "colour_CIELAB": {"L*": 82, "a*": -1, "b*": 7, "C*": 7}, "sunlight_absorbed_by_an_opaque_piece_percent": 37, "daylight_through_a_10_nm_film_percent": 23, "width_of_hyperbolic_range_eV": 0.0, "absorption_of_a_small_sphere_in_water_um2_per_um3": {"400 to 700 nm": 16, "700 to 1350 nm": 4.6}, "mean_interband_ε2_from_800_to_2500_nm": 46}, "ground_state": {"method": "r²SCAN+rVV10", "program": "dft", "energy_above_hull_meV_per_atom": 72, "magnetic_order": "none"}, "notes_on_the_results": {"notes": ["The free electrons' plasma energy is 4.22 eV (5.3 along b, 3.8 at 11° from c and 3.3 at 20° from a). The plasmon is given for light polarised in the direction in which the crystal conducts best. With the transitions between bands, the lowest plasmon lies at 15.24 eV, where that polarisation's ε₁ rises through zero and ε₂, with the free electrons' part, is 1.1.", "For light polarised in the direction in which the crystal conducts best, the ε₂ of the transitions between bands is already over 1 at 0.3 eV, the lowest energy that is looked at, so no onset is given. A clear window, in which it stays under 1 just above the plasmon, is looked for only where the plasmon lies under 5 eV.", "At 633 nm, depending on the polarisation, the reflectance runs from 59 to 66%, a contrast of 6 points by the unrounded values.", "The absorption of a small sphere of it in water has no strong, clear peak between 0.5 and 5 eV, but rises to 73 μm² per μm³ by 5 eV. The sphere's plasmon needs ε₁ near −3.5 and a small ε₂.", "From 2.85 eV to 3.39 eV, ε₁ is negative for one polarisation and positive for another. But to count as hyperbolic it has to be larger in size than ε₂ in both, and no such range is 0.05 eV wide. Within that stretch it comes nearest at 3.08 eV, where ε is −5.6 + 12i at 38° from a and 0.88 + 13i at 48° from c."]}, "run_times": {"this_property": ["r²SCAN+rVV10 single point with independent-particle optics (10 atoms, 240 k-points, 120-point k-mesh for the optics, 172 bands, k·p interpolation between the k-points): 48 s on 16 vCPUs (AMD EPYC)."]}}